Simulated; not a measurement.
{"formula": "La2NiCoO6", "space_group": "P2_1/c", "property": "effective masses", "method": {"name": "r²SCAN+U without spin–orbit coupling or phonons, as the bare bands' conductivity masses, averaged over each edge's carriers at 300 K", "program": "The DFT code and BoltzTraP2 26.3.1", "known_error": "We have no test on magnets, whose masses depend strongly on the functional and the U."}, "notes": ["A carrier's mass is the harmonic mean over directions.", "The distance to the next band is the least at one k-point, among the states within 0.1 eV of the edge.", "A density-of-states mass is that of one band with both spins which would hold as many carriers.", "The moments are held in their order, which a real crystal may have lost at 300 K. Another order, even of nearly the same energy, can halve or double a heavy mass.", "These masses can depend strongly on the U, and with the same U two codes differed by a quarter in one of our tests. Real carriers in such a crystal may hop as small polarons, which are left out.", "Coordinates of k are in the reciprocal axes of the conventional cell.", "The remaining notes are on the crystal's structure and ground state.", "In our tests on oxides, the gap in r²SCAN with a U missed measured ones by 0.5 eV on average, and was about as often too wide as too narrow.", "r²SCAN+U can choose the wrong magnetic order, or give one to a crystal that really has none."], "caution": "Some of these results are doubtful; see the notes after them.", "values": {"electron_mass_mₑ": 1.0, "electron_masses_by_direction_mₑ": {"along b": 0.74, "at 4° from a": 0.91, "at 4° from the normal to the ab plane": 2.0}, "electron_density_of_states_mass_mₑ": 1.0, "effective_density_of_conduction_states_at_300_K_per_cm3": 2.6e+19, "conduction_bottom_at": "Γ", "distance_to_the_next_conduction_band_of_its_spin_eV": 0.0, "distance_to_the_conduction_bottom_of_the_other_spin_eV": 0.99, "hole_mass_mₑ": 0.7, "hole_masses_by_direction_mₑ": {"at 2° from a": 0.57, "along b": 0.59, "at 2° from the normal to the ab plane": 1.2}, "hole_density_of_states_mass_mₑ": 1.1, "effective_density_of_valence_states_at_300_K_per_cm3": 2.7e+19, "valence_top_at": "zone-boundary point k = (0.5, 0, 0)", "distance_to_the_next_valence_band_of_its_spin_eV": 0.0, "distance_to_the_valence_top_of_the_other_spin_eV": 0.57}, "structure": {"cell": {"a": 5.493, "b": 5.43, "c": 9.44, "beta": 125.4}, "sites": [["La", "4e", 0.254, 0.0171, 0.7501], ["Ni", "2a", 0, 0, 0], ["Co", "2d", 0.5, 0, 0.5], ["O", "4e", 0.1931, 0.0059, 0.2571], ["O", "4e", 0.2731, 0.7242, 0.0348], ["O", "4e", 0.3124, 0.235, 0.0339]], "relaxed_in": "r²SCAN+U (U = 2.4 eV on Ni and 2.3 eV on Co)", "starting_structure": "a calculated one from the Alexandria database"}, "ground_state": {"method": "r²SCAN+U", "program": "dft", "energy_above_hull_meV_per_atom": 0, "magnetic_order": "ferromagnetic"}, "notes_on_the_results": {"notes": ["The gap of these bands, 0.51 eV, is well under HSE06's, 1.23, but HSE06 can overstate the gaps of such compounds, so either may be the nearer.", "The real crystal may be a metal, without these band edges."]}, "run_times": {"this_property": ["r²SCAN+U single point with band energies, 7 runs (20 atoms, 200 k-points, spin-polarised): from 23 s (bands at 1 k-point) to 61 s (bands at 320 k-points) on 16 vCPUs (AMD EPYC), summing to 5.4 min.", "BoltzTraP2, band interpolation and Boltzmann transport (20 atoms, 6 bands, 629 irreducible k-points): 30 s on 4 vCPUs (AMD EPYC).", "Together these used 88 vCPU-minutes."]}}